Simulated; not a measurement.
{"formula": "Hf3N4", "space_group": "I-43d", "property": "relaxed structure and ground state", "method": {"name": "BEEF-vdW", "program": "VASP 6.6.1", "in_general": "The crystal is relaxed with density functional theory in VASP, a plane-wave PAW code, using BEEF-vdW, a nonlocal van der Waals functional that was trained on molecules, solids and surfaces, with spin. DFT starts from a learned potential's guess (PET-MAD or PET-OMat) where that lies near the starting structure, and from the starting structure too where the guess goes far. A few collinear magnetic orders are tried wherever a moment survives, and the relaxation keeps the starting symmetry unless such an order lowers it. All this is at 0 K, for perfectly ordered crystals, without zero-point energy, spin–orbit coupling or a Hubbard U. VASP gives the energies, forces and stresses, and our own optimiser moves the atoms and the cell, with the stress corrected for the finite cutoff."}, "structure": {"cell": {"a": 6.738}, "sites": [["Hf", "12a", 0.375, 0, 0.25], ["N", "16c", 0.0661, 0.0661, 0.0661]], "relaxed_in": "BEEF-vdW", "starting_structure": "a measured one from the Crystallography Open Database", "before_relaxation": {"space_group": "I-43d", "cell": {"a": 6.701}, "sites": [["Hf", "12a", 0.375, 0, 0.25], ["N", "16c", 0.063, 0.063, 0.063]]}}, "values": {"volume_Å3_per_atom": 10.93, "density_g_per_cm3": 12.84, "formation_energy_eV_per_atom": -1.477, "band_gap_eV": 1.12, "least_direct_gap_eV": 1.12, "magnetic_order": "none"}, "measured": ["Measured at an unlisted temperature: a = 6.701 Å (Zerr et al., Nature Materials, 2003; COD 1533300). That crystal was made under high pressure. The relaxed volume is 1.7% larger. In the measured cell, the relaxed fractional coordinates put every atom within 0.04 Å of its measured place."], "notes_on_the_results": {"notes": ["Relaxed Hf₃N₄: space group I-43d, 14 atoms in the primitive cell, 10.93 Å³ per atom, 12.84 g/cm³", "Neighbours: Hf has 8 N (4 at 2.21 and 4 at 2.46 Å) and 12 Hf (8 at 3.15 and 4 at 3.77 Å). N has 6 Hf (3 at 2.21 and 3 at 2.46 Å).", "Formation energy: −1.477 eV per atom, from hcp Hf (space group P6_3/mmc) and N₂ molecules.", "Magnetism: no moments survive from a start with parallel spins.", "Band gap (BEEF-vdW): 1.12 eV, direct, at Γ."]}, "run_times": {"this_calculation": ["VASP, BEEF-vdW single point, 2 runs (14 atoms): 38 s (5×5×5 k-mesh) and 41 s (3×3×3 k-mesh, spin-polarised, light settings) on 16 vCPUs.", "The learned potential PET-OMat, finite-difference Hessian to precondition DFT's relaxation (14 atoms): 9 s on 4 vCPUs (AMD EPYC).", "VASP, BEEF-vdW relaxation (14 atoms, 3×3×3 k-mesh, 4 steps): 84 s on 16 vCPUs (AMD EPYC).", "VASP, BEEF-vdW single point with band energies (14 atoms, 4×4×4 k-mesh, bands at 34 k-points): 70 s on 16 vCPUs (Intel Xeon).", "Together these used 63 vCPU-minutes."]}}